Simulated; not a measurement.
{"title": "A matched pair for the selective deposition of Mo: MoOCl₄, with no inhibitor, on Co(0001) and on SiO₂", "precursor": "MoOCl₄ [tetrachlorooxomolybdenum]", "co-reactant": "H₂ [hydrogen]", "series": ["Selective deposition: MoOCl₄ [tetrachlorooxomolybdenum], with no inhibitor, on two surfaces. The first is each member in turn, and the second is amorphous SiO₂ with 4.1 OH per nm²", "Selective deposition: each precursor, with no inhibitor, on two surfaces. The first is bare Co(0001), and the second is amorphous SiO₂ with 4.1 OH per nm²"], "method": "Plane-wave PAW DFT, on periodic slabs. Learned potentials quenched any glass and proposed the poses and paths, and r²SCAN+rVV10 refined the lowest, so it gives the structures, bond lengths and charges. The other functionals' energies are single points on those structures, with hybrids only where the slab has a gap. A lower pose or path may exist, and only a few sorts of first reaction were searched.", "known_errors": "Such calculations failed our test of whether they predict a measured selectivity. A kinetic rule, which we fixed beforehand, turned their energies into a call of growth on one surface, on the other, or with no selectivity. It was right for 22 of 50 published cases (44%), where always saying “no selectivity” is right for 25. Of the 25 selective cases it got 6 and had 3 backwards, and it called 9 of the other 25 selective. Where all the functionals agreed it was right for 19 of 38. On 24 further cases it got 11, as does that same guess. This tests the slabs, the energies and that rule together, and says nothing of any one energy's accuracy. The simpler comparisons of rates that are given here weren't tested themselves, and neither they nor the methods' agreement should be read as a forecast of whether or where a film grows. Each surface is one small, ideal patch, which is taken to stay as it is. A rate is that of the most reactive site that was found, however scarce, so a face with few such sites can seem as reactive as one with many. Steps, grain boundaries, dirt, later reactions, the precursor's decomposition in the gas and the growth of nuclei are left out, so a ratio of first steps' rates isn't a film's selectivity. This method's transition states missed our check against measurements: r²SCAN+rVV10 put 18 of 19, mostly of small molecules on silicon and metals, lower against the gas than experiments do, and was off by 0.38 eV on average (76% of their mean size, or 3.7 decades in a rate at 250 °C), and rev-vdW-DF2 by 0.30 eV (59%). A second check judged r²SCAN+rVV10's mean errors by pass marks that we fixed beforehand. Its measurements are mostly of small molecules, and its desorptions mostly of weakly bound ones, near 200 K. The 55 free-energy barriers to desorption from metals were 22% off, mostly too high, which passes, but is no better than guessing one value for all (rev-vdW-DF2 was 30% off, mostly too low, and misses). Without Au and Ag r²SCAN+rVV10's error is 32%, which would miss. The 31 on bare oxides and graphite were 18% off, which passes (rev-vdW-DF2 was 29% off, and misses). The 20 prefactors of desorption were 1.5 decades off, mostly too high, which only just passes, but is no better than guessing one value for all. The 16 free-energy barriers to a first reaction on metals were 26% off, mostly too low, which misses (rev-vdW-DF2 was 26% off, mostly too low, and misses). The 14 free-energy barriers to a layer's decomposition on metals were 51% off, mostly too high, which misses, and is no better than guessing one value for all (rev-vdW-DF2 was 50% off, and misses). The worst was four times too high, in a perfect layer that left its fragments no free site, and 3 more layers gave no value. The 10 chances that a precursor reacts at a collision were 4.2 decades off, too high in 8, which misses, and is no better than guessing one value for all (rev-vdW-DF2 was 4.0 decades off, too high in 8, and misses). About half of those references are our estimates from the dose that saturates a face, whereas the calculation is for its best site. The 12 chances that H₂ or CH₄ reacts at a collision with a metal were 1.6 decades off, too high in 12, which passes (rev-vdW-DF2 was 1.0 decades off, too high in 10, and passes). The 43 full layers' densities were 27% off, which misses. On metals the outcome was right for 42 of 43 molecules that react on heating, and 18 of 27 that leave whole, which misses. Another 5 of its slowest cases hadn't ended. No rate was checked for a precursor of Mo, Ru or Hf, on a native oxide, or for any precursor on a layer. The SiO₂ slab isn't in its lowest form. The values here count from the slab as it was prepared, unless they say otherwise.", "definitions": "Energies are electronic ones, in eV, with no zero-point term. A binding energy, a top and a reaction energy count from the surface and the molecule apart, and are negative where they lie lower. A reaction's top is its highest saddle, or what stands in for one, and its products may lie higher still. Its barrier is that top above the whole molecule's bound state, as it's given. No barrier was searched between that state and the gas or a path's start, so the desorption barrier is taken as the binding's size. A reaction's values are those of the site where its path was followed, and its product may lie lower at another. A table of the fastest reaction's rates takes each method's own fastest at each temperature. A star marks what is bound to the surface, and ·H a molecule or ligand that has taken up a hydrogen.", "rates": {"about": "Rates are by transition-state theory, from each named method's energies on r²SCAN+rVV10's structures, with a value for each temperature. The spread is the range of the methods' logarithms. rev-vdW-DF2 and optB88-vdW are close kin, so their agreement shows little. Gases are ideal, with their translation, rigid rotation, symmetry number and spin. Calculated vibrations are r²SCAN+rVV10's harmonic ones, of the whole molecule and of the surface's light atoms that it engages. A small imaginary one counts as real, and any under 50 cm⁻¹ is raised to that. Estimated vibrations come from a rule of ours, which turns a gas's rigid motions into soft vibrations and is fitted to calculated ones, so their prefactors are only typical ones. On 919 calculated states, most of them outside that fit, it misses the free energy's thermal part by 12% on average (about 13-fold in a rate at 280 °C), and by far more with bulky ligands, so it's shifted to match a like calculated state where there is one. Where H₂ meets a precursor's fragment, the estimate for a top or an added product is instead the median of the like calculated ones, which misses those by 7% on average. Every site is taken to cover 0.2 nm², to match the calculated one, to ignore its neighbours and to trap each molecule that strikes it while it's empty. Desorption follows from that by detailed balance. “At once” marks a constant over kT/h, about 10¹³ s⁻¹, where this theory fails and no spread is given. A reaction's rate is how fast an unreacted site is converted for good, if that were its only reaction. A product can fall back until its by-product leaves, or until a further step uses it up, which is assumed to take a second. Only the time that a site spends unreacted is counted, so a rate can exceed that step's. An H atom that splits off an arriving molecule on a metal is assumed not to return. The rate includes the wait for a molecule, so it can't exceed the collisions, and methods that all reach that limit may still differ on the barrier. Tunnelling, other conformers and a weakly bound molecule's free gliding are left out, so the spread isn't the whole error. These are single steps on an ideal face, and not rates of growth.", "celsius": [250, 400, 550], "pressures_Pa": {"precursor": 10, "co-reactant": 100}}, "surfaces": {"Co(0001)": {"is": "bare Co(0001)", "work_function_eV": {"r²SCAN+rVV10": 5.11}}, "SiO₂": {"is": "amorphous SiO₂ with 4.1 OH per nm²", "note": "This is one patch of 1.5 nm² of one glass, whose sites differ from each other and from other patches'. It has strained small rings, and hollows about 5 Å deep.", "slab's_band_edges_from_the_vacuum_eV": {"r²SCAN+rVV10": {"highest_filled": -8.15, "lowest_empty": -1.93}, "HSE06-D3(BJ)": {"highest_filled": -9.09, "lowest_empty": -1.75}}}}, "precursor_on_the_clean_surfaces": {"Co(0001)": {"cell": "0.84 nm², 64 atoms before the gas, 3×3 k-points and 540 eV", "doubts": ["Some of these results are doubtful; see the notes after them."], "whole_molecule": {"held_by": "3 bonds between its Mo and the face's Co, 3 bonds between its O and the face's Co and 7 bonds between its Cl and the face's Co", "shortest_distances_Å": {"its Mo to the face's Co": 2.47, "its O to the face's Co": 1.95, "its Cl to the face's Co": 2.33}, "its_most_stretched_bond": "Mo–Cl, by 22%", "bader_charge_of_the_bound_molecule_e": -1.73, "binding_energy_eV": {"r²SCAN+rVV10": -4.36, "rev-vdW-DF2": -3.45, "optB88-vdW": -3.43, "spread": "0.93 eV (21%)"}, "vibrations": "calculated", "desorption": {"log10_prefactor_per_second_at_400_C": 16.8, "log10_rate_constant_per_second": {"r²SCAN+rVV10": [-24.0, -14.9, -9.1], "rev-vdW-DF2": [-15.3, -8.1, -3.6], "optB88-vdW": [-15.1, -8.0, -3.5], "spread": [8.9, 6.9, 5.6]}}}, "fastest_reaction_by_r²SCAN+rVV10_at_400_C": {"equation": "MoOCl₄ → MoOCl₃* + Cl*", "doubts": ["Some of these results are doubtful; see the notes after them."], "sort": "scission of its Mo–Cl bond", "lengths_at_its_top_Å": {"Mo–Cl, parting": 3.15}, "bader_charge_of_the_gas's_atoms_at_its_end_e": -1.84, "reaction_energy_eV": {"r²SCAN+rVV10": -4.83, "rev-vdW-DF2": -3.95, "optB88-vdW": -3.9, "spread": "0.93 eV (19%)"}, "vibrations": "calculated and estimated", "log10_prefactor_per_second_at_400_C": 12.6, "notes_on_the_results": {"doubts": ["By r²SCAN+rVV10 at 400 °C its product mostly falls back, so its rate rests on the assumed further step, and would be higher if that is quicker, as when its parts move apart on the metal or one of them desorbs.", "Another proposed path, which might be lower, came to nothing in DFT.", "Its reaction energy is that of a lower form of the product, to which no way was calculated."]}}, "log10_rate_of_the_fastest_reaction_per_site_per_second": {"r²SCAN+rVV10": [3.7, 2.9, 2.3], "rev-vdW-DF2": [3.9, 3.1, 2.4], "optB88-vdW": [3.7, 2.9, 2.2], "spread": [0.2, 0.2, 0.2]}, "other_reactions": [{"equation": "MoOCl₄ → MoCl₄* + O*", "doubts": ["Some of these results are doubtful; see the notes after them."], "r²SCAN+rVV10": {"reaction_energy_eV": -4.2}, "notes_on_the_results": {"doubts": ["At 400 °C its product mostly falls back.", "Its reaction energy is that of a lower form of the product, to which no way was calculated."]}}], "notes_on_the_results": {"doubts": ["The bound molecule has a bond far longer than in the gas (Mo–Cl, by 22%), so it's only loosely called whole."]}}, "SiO₂": {"cell": "1.45 nm², 101 atoms before the gas, 1×1 k-points and 540 eV", "whole_molecule": {"held_by": "1 bond between its Mo and the face's O and 1 hydrogen bond between its Cl and the face's H", "shortest_distances_Å": {"its Mo to the face's O": 2.42, "its Cl to the face's H": 2.36}, "its_most_stretched_bond": "Mo–Cl, by 4%", "bader_charge_of_the_bound_molecule_e": -0.02, "binding_energy_eV": {"r²SCAN+rVV10": -0.96, "rev-vdW-DF2": -0.78, "optB88-vdW": -0.95, "HSE06-D3(BJ)": -0.97, "ωB97M-V": -0.99, "spread": "0.21 eV (22%)"}, "vibrations": "calculated", "desorption": {"log10_prefactor_per_second_at_400_C": 17.2, "log10_rate_constant_per_second": {"r²SCAN+rVV10": [9.2, 11.0, 12.1], "rev-vdW-DF2": [10.9, 12.3, 13.2], "optB88-vdW": [9.3, 11.0, 12.1], "HSE06-D3(BJ)": [9.0, 10.9, 12.0], "ωB97M-V": [8.9, 10.7, 11.9], "spread": [2.0, 1.6, 1.3]}}}, "fastest_reaction_by_r²SCAN+rVV10_at_400_C": {"equation": "O–H* + MoOCl₄ → O–MoOCl₃* + HCl", "doubts": ["Some of these results are doubtful; see the notes after them."], "sort": "exchange of its Cl with the face's O–H", "lengths_at_its_top_Å": {"O–Mo, forming": 3.18}, "reaction_energy_with_the_by_product_in_the_gas_eV": {"r²SCAN+rVV10": 0.03, "rev-vdW-DF2": 0.08, "optB88-vdW": -0.03, "HSE06-D3(BJ)": -0.04, "ωB97M-V": -0.06, "spread": "0.14 eV"}, "the_same_with_the_product_settled_to_a_lower_form_which_the_rates_do_not_use_eV": {"r²SCAN+rVV10": -0.5, "optB88-vdW": -0.5, "HSE06-D3(BJ)": -0.54, "ωB97M-V": -0.63}, "desorption_barrier_of_the_by_product_eV": {"r²SCAN+rVV10": 0.5, "rev-vdW-DF2": 0.4, "optB88-vdW": 0.44, "HSE06-D3(BJ)": 0.42, "ωB97M-V": 0.36, "spread": "0.14 eV (28%)"}, "vibrations": "calculated", "log10_prefactor_per_second_at_400_C": 13.0, "notes_on_the_results": {"doubts": ["Its top is that of an earlier step, on the one way that DFT traced back from its path's start, and another way might be lower."]}}, "log10_rate_of_the_fastest_reaction_per_site_per_second": {"r²SCAN+rVV10": [1.4, 1.0, 0.8], "rev-vdW-DF2": [0.5, 0.3, 0.2], "optB88-vdW": [1.8, 1.3, 1.0], "HSE06-D3(BJ)": [1.9, 1.4, 1.1], "ωB97M-V": [1.6, 1.1, 0.9], "spread": [1.4, 1.1, 0.9]}, "other_reactions": [{"equation": "O–H* + MoOCl₄ → O–MoCl₄(OH)*", "doubts": ["Some of these results are doubtful; see the notes after them."], "r²SCAN+rVV10": {"reaction_energy_eV": -0.13}, "notes_on_the_results": {"doubts": ["At 400 °C its product mostly falls back.", "Its product is only a shoulder just past the saddle, and no settled form of it was found."]}}]}}, "co_reactant_on_the_clean_surface": {"Co(0001)": {"cell": "0.84 nm², 64 atoms before the gas, 3×3 k-points and 510 eV", "whole_molecule": {"held_by": "2 bonds between its H and the face's Co", "shortest_distances_Å": {"its H to the face's Co": 1.62}, "its_most_stretched_bond": "H–H, by 18%", "bader_charge_of_the_bound_molecule_e": -0.08, "binding_energy_eV": {"r²SCAN+rVV10": -0.34, "rev-vdW-DF2": -0.27, "optB88-vdW": -0.21, "spread": "0.13 eV (38%)"}, "vibrations": "calculated", "desorption": {"log10_prefactor_per_second_at_400_C": 14.0, "log10_rate_constant_per_second": {"r²SCAN+rVV10": [11.4, 12.0, 12.4], "rev-vdW-DF2": [12.1, 12.5, 12.8], "optB88-vdW": [12.7, 13.0, 13.2], "spread": [1.3, 1.0, 0.8]}}}, "fastest_reaction_by_r²SCAN+rVV10_at_400_C": {"equation": "H₂ → H* + H*", "doubts": ["Some of these results are doubtful; see the notes after them."], "sort": "scission of its H–H bond", "lengths_at_its_top_Å": {"H–H, parting": 1.14}, "bader_charge_of_the_gas's_atoms_at_its_end_e": -0.71, "barrier_eV": {"r²SCAN+rVV10": 0.06, "rev-vdW-DF2": 0.06, "optB88-vdW": 0.09, "spread": "0.03 eV"}, "top_eV": {"r²SCAN+rVV10": -0.27, "rev-vdW-DF2": -0.21, "optB88-vdW": -0.11, "spread": "0.16 eV (59%)"}, "reaction_energy_eV": {"r²SCAN+rVV10": -1.28, "rev-vdW-DF2": -0.98, "optB88-vdW": -0.89, "spread": "0.39 eV (30%)"}, "vibrations": "calculated", "notes_on_the_results": {"doubts": ["By r²SCAN+rVV10 at 400 °C its H could return within a second, so its rate holds only if that H is carried off."]}}, "log10_rate_of_the_fastest_reaction_per_site_per_second": {"r²SCAN+rVV10": [6.2, 6.1, 6.0], "rev-vdW-DF2": [6.2, 6.1, 6.0], "optB88-vdW": [6.0, 5.8, 5.7], "spread": [0.2, 0.3, 0.3]}}}, "co_reactant_on_what_the_precursor_leaves_at_250_C": {"SiO₂": {"the_fragment": "It's the product of O–H* + MoOCl₄ → O–MoOCl₃* + HCl. The fragment is taken as given. By r²SCAN+rVV10 at 250 °C and 10 Pa it forms at 10^1.4 s⁻¹ for each site. That first reaction has doubts of its own. An atom that is called the face's may be the fragment's.", "cell": "1.45 nm², 105 atoms before the gas, 1×1 k-points and 540 eV", "whole_molecule": {"held_by": "no bond or hydrogen bond, going by distances", "shortest_distances_Å": {"its H to the face's Cl": 3.47}, "bader_charge_of_the_bound_molecule_e": 0.0, "binding_energy_eV": {"r²SCAN+rVV10": -0.02, "rev-vdW-DF2": -0.02, "optB88-vdW": -0.03, "HSE06-D3(BJ)": -0.04, "ωB97M-V": -0.03, "spread": "0.02 eV"}, "vibrations": "calculated", "desorption": {"log10_prefactor_per_second_at_400_C": 11.1, "log10_rate_constant_per_second": {"r²SCAN+rVV10": [12.0, 11.8, 11.6], "rev-vdW-DF2": [11.9, 11.8, 11.6], "optB88-vdW": [11.9, 11.7, 11.6], "HSE06-D3(BJ)": [11.8, 11.7, 11.5], "ωB97M-V": [11.9, 11.7, 11.6], "spread": [0.2, 0.1, 0.1]}}}, "fastest_reaction_by_r²SCAN+rVV10_at_400_C": {"equation": "MoOCl₃* + H₂ → MoHOCl₂* + HCl", "sort": "transfer of its hydrogen to the fragment's Cl", "lengths_at_its_top_Å": {"H–H, parting": 0.79, "H–Cl, forming": 2.05, "Mo–H, forming": 2.06}, "barrier_eV": {"r²SCAN+rVV10": 1.24, "rev-vdW-DF2": 1.26, "optB88-vdW": 1.28, "HSE06-D3(BJ)": 1.26, "ωB97M-V": 1.21, "spread": "0.07 eV (6%)"}, "top_eV": {"r²SCAN+rVV10": 1.21, "rev-vdW-DF2": 1.24, "optB88-vdW": 1.25, "HSE06-D3(BJ)": 1.22, "ωB97M-V": 1.18, "spread": "0.07 eV (6%)"}, "reaction_energy_with_the_by_product_in_the_gas_eV": {"r²SCAN+rVV10": 1.04, "rev-vdW-DF2": 1.02, "optB88-vdW": 1.09, "HSE06-D3(BJ)": 0.84, "ωB97M-V": 0.74, "spread": "0.35 eV (34%)"}, "desorption_barrier_of_the_by_product_eV": {"r²SCAN+rVV10": 0.39, "optB88-vdW": 0.45, "HSE06-D3(BJ)": 0.42, "ωB97M-V": 0.39}, "vibrations": "calculated", "log10_prefactor_per_second_at_400_C": 8.9}, "log10_rate_of_the_fastest_reaction_per_site_per_second": {"r²SCAN+rVV10": [-8.8, -6.0, -4.2], "rev-vdW-DF2": [-9.0, -6.2, -4.3], "optB88-vdW": [-9.1, -6.2, -4.4], "HSE06-D3(BJ)": [-8.8, -6.0, -4.2], "ωB97M-V": [-8.5, -5.8, -4.0], "spread": [0.6, 0.4, 0.4]}, "other_reactions": [{"equation": "MoOCl₃* + H₂ → MoHCl₃(OH)*", "r²SCAN+rVV10": {"top_eV": 2.19, "reaction_energy_eV": 1.09}, "notes_on_the_results": {"doubts": ["At 400 °C its product mostly falls back."]}}]}}, "comparison": {"about": "These are calculated steps on ideal slabs, and no forecast of whether or where a film grows, even where the methods agree. A rule that we built on such steps called 22 of 50 published cases of selective deposition rightly (44%), where always saying “no selectivity” gets 25. What follows comes from the same states as the rates above. The precursor's uptake is how often an empty site gains it for at least a second. Where the bound molecule stays that long, every collision is assumed to count, less any that a calculated saddle before that state turns back. Otherwise it's the collisions times the chance of its likeliest reaction that leaves its central atom there. It has a range where a product can fall back or carry that atom off, or where the whole molecule, if it ignored its neighbours, would fill most sites but leaves within a second, as the further step that uses that state up takes a second or no time. Where r²SCAN+rVV10 has a by-product leave within that second, its calculated exit is the further step, and gives no range.", "log10_of_the_precursor's_uptake_on_Co(0001)_over_that_on_SiO₂": {"r²SCAN+rVV10": [2.7, 3.1, 3.3], "rev-vdW-DF2": [3.6, 3.8, 3.8], "optB88-vdW": [2.4, 2.8, 3.0], "spread": [1.2, 1.0, 0.8]}, "at_400_C": "By r²SCAN+rVV10, on Co(0001) the precursor binds by 4.4 eV and stays, and is assumed to be taken up at every collision, which is an upper limit, as any barrier on its way in is left out. On Co(0001) its bound state already has a bond far longer than in the gas, and so is partly reacted. On SiO₂ the precursor is taken up by reacting (O–H* + MoOCl₄ → O–MoOCl₃* + HCl), at about 10^1 s⁻¹. On SiO₂ that reaction may have an easier way than the one that is given, so the rate may be too low. Its calculated uptake is at least tenfold faster on Co(0001) by all 3 methods. It's over 1 s⁻¹ on both by all 3 methods."}, "run_times": {"about": "Measured hours of all the calculations that this pair draws on, most of which other records share. A card is a GPU.", "programs": ["dft", "dft", "PET-MAD-S 1.6.0", "PET-OMat-S 1.0.0", "simple-dftd3 1.7"], "r²SCAN+rVV10": {"core_hours": 577.38}, "rev-vdW-DF2": {"core_hours": 27.4}, "optB88-vdW": {"core_hours": 24.09}, "HSE06-D3(BJ)": {"core_hours": 8.16, "card_hours": 0.06}, "ωB97M-V": {"core_hours": 15.48, "card_hours": 0.13}, "searches, and other runs": {"core_hours": 178.89, "card_hours": 0.09}}}